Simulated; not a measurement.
{"formula": "ZnIn2S4", "space_group": "P6_3mc", "property": "refractive index and optical absorption", "method": {"name": "r²SCAN+rVV10 by independent particles, moved to HSE06's gap, without excitons, local fields, phonons or spin–orbit coupling", "program": "dft", "known_error": "In our tests on 54 crystals with direct gaps over 1.2 eV, it missed the refractive index measured below the gap by 3% on average, while Abbe numbers were about a quarter too high, and absorption near the edge was often only half the measured."}, "notes": ["The onsets share the error of HSE06's gap. In our tests on 150 semiconductors to which it gave 1 to 4 eV, HSE06 missed the measured gap by 0.3 eV on average, and was up to about 1 eV too narrow in ionic ones.", "The remaining notes are on the crystal's structure and ground state.", "A real form can lie above another if it is made at high pressure or temperature. DFT can also misrank two forms, as r²SCAN puts rutile above anatase, and hcp Co above bcc."], "caution": "Some of these results are doubtful; see the notes after them.", "values": {"refractive_index_at_long_wavelengths": 2.57, "electronic_permittivity": 6.6, "refractive_index_at_589_nm": 2.78, "refractive_index_at_589_nm_by_polarisation": {"across c": 2.66, "along c": 3.03}, "birefringence_at_long_wavelengths": 0.168, "birefringence_at_589_nm": 0.372, "abbe_number": null, "onset_of_direct_absorption_at_1_per_μm_eV": 1.7, "onset_above_band_gap_eV": 0.62, "onset_of_direct_absorption_at_10_per_μm_eV": 2.66, "direct_absorption_at_589_nm_per_μm": 3.6, "efficiency_of_an_ideal_solar_cell_0.5_μm_thick_by_direct_absorption_percent": 24.4}, "measured": ["Measured on ZnIn2S4 (layered): electronic permittivity 6 (in the basal plane, 300 K, infrared).", "Measured on ZnIn2S4 (R3m): refractive index 2.5 (single crystal, at 480 nm, interference fringes at 10 micrometre wavelength)."], "structure": {"cell": {"a": 3.875, "c": 24.458}, "sites": [["Zn", "2a", 0, 0, 0], ["In", "2b", "1/3", "2/3", 0.1562], ["In", "2b", "1/3", "2/3", 0.8187], ["S", "2a", 0, 0, 0.1051], ["S", "2a", 0, 0, 0.3619], ["S", "2b", "1/3", "2/3", 0.7189], ["S", "2b", "1/3", "2/3", 0.9791]], "relaxed_in": "r²SCAN+rVV10", "starting_structure": "a measured one from the Crystallography Open Database"}, "ground_state": {"method": "r²SCAN+rVV10", "program": "dft", "energy_above_hull_meV_per_atom": 79, "magnetic_order": "none"}, "notes_on_the_results": {"notes": ["Every transition is moved up by 0.54 eV, which makes the least direct gap 1.08 eV, as in HSE06. That is also its band gap.", "The transition across r²SCAN+rVV10's least direct gap, at Γ, is weak: its Kane energy 2|p|²/m is 0.81 eV, as a mean over polarisations (1.2 across c and 0.00 along c). That is summed over the 4 transitions within about 0.03 eV of the lowest. The first transition at that point whose mean Kane energy is 1 eV or more lies 0.64 eV higher.", "Direct absorption that is under 1 per μm, but can still matter in a thick piece, begins at the least direct gap of 1.08 eV.", "Some polarisation reaches 1 per μm at 1.14 eV, and at 1.70 eV all of them do, a spread of 0.57 eV. By axis, it is first reached at 1.14 eV across c and 1.70 eV along c. In between, the strongest absorption falls back to 1.1 per μm, at 1.70 eV.", "Up to 8 eV, the mean ε₂, smoothed by 0.1 eV, has peaks of 3.1 at 2.9 eV, 9.2 at 5.5 eV and 9.6 at 7.1 eV.", "Light of 589 nm lies above the direct gap, so the index there is the real part of a complex one, which we haven't tested and which can change fast with the wavelength. The mean index rises by 0.1398 from 656 to 486 nm, for an Abbe number of 12.7, which doesn't count, since the crystal absorbs at or near those wavelengths.", "Sunlight (AM1.5G) offers 44.6 mA/cm² above the band gap of 1.08 eV, of which a film 500 nm thick on a mirror, with no reflection at its front, absorbs 34.1. With only the radiative loss of a perfect absorber with that gap, a film's efficiency would be 24.4%. That is as uncertain as the absorption near the edge.", "The shift exceeds the gap that it corrects, so the strength of the absorption near the edge is uncertain. Local fields would lower the index and the absorption most for light polarised perpendicular to its layers. In our tests on four layered semiconductors, that index less the one within the layers was 0.2 to 0.6 too high, so a large birefringence may be half the real one, and a small one many times too small or of the wrong sign.", "The remaining notes are on the crystal's structure and ground state.", "The crystal's relaxation moved far from the starting structure.", "The crystal lies 79 meV per atom above another structure of this formula, one from the Materials Project in space group Fd-3m.", "At its size, the gap in r²SCAN+rVV10 is typically 20 to 40% too narrow, by our tests, and can be under half the real one."]}, "run_times": {"this_property": ["HSE06 single point with band energies (14 atoms, 98 k-points, bands at 1 k-point): 64 s on 16 vCPUs (Intel Xeon).", "r²SCAN+rVV10 single point with independent-particle optics (14 atoms, 162 k-points, 122 bands, k·p interpolation between the k-points): 68 s on 4 vCPUs (AMD EPYC).", "r²SCAN+rVV10 single point with independent-particle optics (14 atoms, 162 k-points, 1 k-point for the optics, 21 empty bands): 41 s on 4 vCPUs (AMD EPYC).", "Together these used 24 vCPU-minutes."]}}